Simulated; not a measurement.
{"formula": "Li4TbHo3Te8", "space_group": "R-3m", "property": "refractive index and optical absorption", "method": {"name": "r²SCAN+rVV10 by independent particles, moved to HSE06's gap, without excitons, local fields, phonons or spin–orbit coupling", "program": "our DFT code", "known_error": "We have no test with 4f electrons held in the core, and in our tests on 54 other crystals with direct gaps over 1.2 eV, it missed the refractive index measured below the gap by 3% on average."}, "notes": ["If p, d or f levels of Te form a band edge, spin–orbit coupling mixes them, which can brighten a weak or forbidden transition, though not one that parity forbids. The 4f electrons of Tb and Ho are held in the core, so every transition from or to them is missing, and the real crystal can absorb light below these onsets.", "The onsets share the error of HSE06's gap. In our tests on six semiconductors with 4f electrons in the core, HSE06's gap was narrower than the measured one, mostly an edge of absorption, by 0.35 eV on average and by up to 0.6.", "The remaining notes are on the crystal's structure and ground state.", "Tb and Ho are calculated as trivalent, with their 4f electrons held in the core, so those moments and levels are left out. Their PAW files are pslibrary's, regenerated with an added f projector that was set by agreement with VASP.", "The gap in r²SCAN+rVV10 is typically 20 to 30% too narrow, by our tests.", "With spin–orbit coupling a gap in r²SCAN+rVV10 is usually too narrow, so it needn't be nearer the real one than the gap without.", "The ground state's values with spin–orbit coupling are our DFT code's without it, plus the changes that VASP finds in r²SCAN, since our DFT code can't add it with our PAW files that hold 4f electrons in the core."], "caution": "Some of these results are doubtful; see the notes after them.", "values": {"refractive_index_at_long_wavelengths": 2.77, "electronic_permittivity": 7.69, "refractive_index_at_589_nm": 3.16, "refractive_index_at_589_nm_by_polarisation": {"across c": 3.25, "along c": 2.98}, "birefringence_at_long_wavelengths": 0.136, "birefringence_at_589_nm": 0.27, "abbe_number": null, "onset_of_direct_absorption_at_1_per_μm_eV": 2.8, "onset_above_band_gap_eV": 1.25, "onset_of_direct_absorption_at_10_per_μm_eV": 2.88, "direct_absorption_at_589_nm_per_μm": 0.014, "efficiency_of_an_ideal_solar_cell_0.5_μm_thick_by_direct_absorption_percent": 3.9}, "structure": {"cell": {"a": 8.615, "c": 21.027}, "sites": [["Li", "3a", 0, 0, 0], ["Li", "9e", 0.5, 0, 0], ["Tb", "3b", 0, 0, 0.5], ["Ho", "9d", 0.5, 0, 0.5], ["Te", "6c", 0, 0, 0.2511], ["Te", "18h", 0.1657, 0.8343, 0.0819]], "relaxed_in": "r²SCAN+rVV10", "starting_structure": "a calculated one from the Alexandria database"}, "ground_state": {"method": "r²SCAN+rVV10", "program": "our DFT code", "energy_above_hull_meV_per_atom": 0, "magnetic_order_without_4f_moments": "none"}, "notes_on_the_results": {"notes": ["Every transition is moved up by 0.32 eV, which makes the least direct gap 1.55 eV, as in HSE06. That is also its band gap. The calculated cell is nearly 4 copies of a smaller one, whose bands it folds together, so the least direct gap here may be an indirect gap of that smaller cell.", "The transition across r²SCAN+rVV10's least direct gap, at Γ in this cell's folded zone, is forbidden or nearly so: its Kane energy 2|p|²/m is under 0.01 eV. The first transition at that point whose mean Kane energy is 1 eV or more lies 1.27 eV higher.", "Direct absorption that is under 1 per μm, but can still matter in a thick piece, begins at the least direct gap of 1.55 eV.", "The polarisations' onsets lie close together: their spread, from where one reaches 1 per μm to where all do, is 0.03 eV.", "Up to 9 eV, the mean ε₂, smoothed by 0.1 eV, has peaks of 18 at 3.1 eV and 13 at 5.7 eV.", "Light of 589 nm lies above the direct gap, so the index there is the real part of a complex one, which we haven't tested and which can change fast with the wavelength. The mean index rises by 0.5074 from 656 to 486 nm, for an Abbe number of 4.3, which doesn't count, since the crystal absorbs at or near those wavelengths.", "Sunlight (AM1.5G) offers 27.4 mA/cm² above the band gap of 1.55 eV, of which a film 500 nm thick on a mirror, with no reflection at its front, absorbs 3.5. With only the radiative loss of a perfect absorber with that gap, a film's efficiency would be 3.9%.", "Spin–orbit coupling, which is left out, narrows the band gap by an estimated 0.30 eV, and may move the onsets by as much. The absorption at 589 nm could then be much stronger. A solar cell's efficiency could be far from this one.", "The remaining notes are on the crystal's structure and ground state.", "The ground state's band edges weren't searched for again with spin–orbit coupling, so its gap with that may be too wide."]}, "run_times": {"this_property": ["Our DFT code, HSE06 single point (16 atoms, 50 k-points): 2.1 min on 16 vCPUs (Intel Xeon).", "Our DFT code, r²SCAN+rVV10 single point with independent-particle optics (16 atoms, 50 k-points, 192 bands, k·p interpolation between the k-points): 2.9 min on 4 vCPUs (Intel Xeon).", "Our DFT code, r²SCAN+rVV10 single point with independent-particle optics (16 atoms, 50 k-points, 1 k-point for the optics, 45 empty bands): 66 s on 4 vCPUs (Intel Xeon).", "Together these used 49 vCPU-minutes."]}}